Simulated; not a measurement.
{"formula": "Y2UPu3N6", "space_group": "C2/m", "property": "effective masses", "method": {"name": "r²SCAN without spin–orbit coupling or phonons, as the bare bands' conductivity masses, averaged over each edge's carriers at 300 K", "program": "The DFT code and BoltzTraP2 26.3.1"}, "notes": ["A carrier's mass is the harmonic mean over directions.", "The distance to the next band is the least at one k-point, among the states within 0.1 eV of the edge.", "The moments are held in their order, which a real crystal may have lost at 300 K. Another order, even of nearly the same energy, can halve or double a heavy mass.", "Values are capped at 50 mₑ. A heavier mass is only rough, and the interpolation's noise can make it far too light.", "In reality an actinide's 5f bands are much changed by spin–orbit coupling and by correlation, which are left out, so the figures for any edge that is made of them are only a rough guide.", "The remaining notes are on the crystal's structure and ground state.", "A partly filled 5f shell has several states in r²SCAN, and a calculation can end in one that is up to 0.1 eV per atom above the lowest, with another gap and another ranking of the magnetic orders. In our tests against measurement, r²SCAN bound U₂N₃ too strongly, by 0.12 to 0.15 eV per atom, though it had UN's formation energy right.", "The ground state's moments on uranium and plutonium are the spins alone, without the orbital moments that spin–orbit coupling brings. The real moments on uranium and plutonium, and their order, may be quite different, or they may vanish.", "r²SCAN puts the filled 5f levels of uranium and plutonium too high and the empty ones too low, so the real gap may be much wider than r²SCAN's.", "The ground state's two gaps alone don't show whether spin–orbit coupling has inverted the bands.", "r²SCAN can choose the wrong magnetic order, or give one to a crystal that really has none."], "caution": "Some of these results are doubtful; see the notes after them.", "values": {"electron_mass_mₑ": 3.2, "electron_masses_by_direction_mₑ": {"along b": 2.8, "at 13° from a": 3.4, "at 13° from the normal to the ab plane": 3.4}, "electron_density_of_states_mass_mₑ": 4.5, "effective_density_of_conduction_states_at_300_K_per_cm3": 2.4e+20, "distance_to_the_next_conduction_band_of_its_spin_eV": 0.01, "hole_mass_mₑ": 12, "hole_masses_by_direction_mₑ": {"along b": 7.5, "along a": 8.0, "normal to the ab plane": "over 50"}, "hole_density_of_states_mass_mₑ": 8.6, "effective_density_of_valence_states_at_300_K_per_cm3": 6.3e+20, "distance_to_the_next_valence_band_of_its_spin_eV": 0.03}, "structure": {"cell": {"a": 6.012, "b": 10.406, "c": 6.095, "beta": 109.19}, "sites": [["Y", "4g", 0, 0.3335, 0], ["U", "2a", 0, 0, 0], ["Pu", "2d", 0, 0.5, 0.5], ["Pu", "4h", 0, 0.1708, 0.5], ["N", "4i", 0.238, 0, 0.7649], ["N", "8j", 0.2337, 0.1576, 0.2279]], "relaxed_in": "r²SCAN", "starting_structure": "a calculated one from the Alexandria database"}, "ground_state": {"method": "r²SCAN", "program": "dft", "energy_above_hull_meV_per_atom": 0, "magnetic_order": "antiferromagnetic"}, "notes_on_the_results": {"notes": ["Spin–orbit coupling, which is left out, takes much of r²SCAN's gap, so the real masses may be far from these, and even several times lighter.", "Holes: 7.55 mₑ along b, 8.04 along a and 290 normal to the ab plane, with a harmonic mean of 11.5. Their density-of-states mass, with all bands and valleys, is 8.60 mₑ. At the edge's own wavevector, the next band of its spin lies 0.14 eV lower. Among the states within 0.1 eV of the edge, that vertical distance falls to about 0.03 eV.", "HSE06 leaves no gap, so the real crystal may be a semimetal without these band edges.", "The magnetic cell is twice as large as the crystal's primitive cell. That folds the bands, so the next band can be the same one, brought from another wavevector.", "The remaining notes are on the crystal's structure and ground state.", "In its magnetic order, a distortion shifts atoms by up to 0.02 Å, which is averaged out in the structure that is given."], "on_the_method": {"known_error": "We have no test on magnets or on bands as narrow as its electrons' and holes', whose masses depend strongly on the functional, and whose real carriers often hop as small polarons."}}, "run_times": {"this_property": ["r²SCAN single point with band energies, 5 runs (24 atoms, 108 k-points, spin-polarised): from 5.7 min (bands at 47 k-points) to 11 min (bands at 320 k-points) on 16 vCPUs (Intel Xeon), summing to 45 min.", "BoltzTraP2, band interpolation and Boltzmann transport (24 atoms, 22 bands, 561 irreducible k-points): 11 s on 4 vCPUs (AMD EPYC).", "Together these used 12 vCPU-hours."]}}